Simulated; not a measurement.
{"formula": "Ag7TaS6", "space_group": "Pc", "property": "vacancy", "of": {"defect": "Ta vacancy", "charge": 0}, "method": {"name": "r²SCAN supercell, relaxed in a fixed cell", "program": "dft", "known_error": "In 25 pure metals the vacancy's energy was 0.3 eV from the measured one on average and up to 1.1 eV off, and five vacancies other than O's in compounds with a gap were 0.2 to 1.1 eV too low; no alloy or metallic compound was checked, and of magnetic compounds only two oxides, whose O vacancies were 0.3 and 0.9 eV too high."}, "notes": ["Only the neutral defect was calculated, though in a crystal with a gap a charged one may cost less.", "The values leave out spin–orbit coupling.", "The remaining notes are on the crystal's structure and ground state.", "r²SCAN puts Cu's and Ag's filled d levels too high, so such a compound's gap is typically 0.6 to 1.1 eV too narrow, and can close."], "caution": "The crystal's structure or ground state is in some doubt; see the notes after the results.", "values": {"formation_energy_with_its_atom_put_in_its_element_eV": null, "element_as": null, "change_of_net_moment_muB": null}, "structure": {"cell": {"a": 7.75, "b": 7.264, "c": 13.249, "beta": 126.58}, "sites": [["Ag", "2a", 0, 0.0147, 0], ["Ag", "2a", 0.0302, 0.4277, 0.9606], ["Ag", "2a", 0.2802, 0.4695, 0.7588], ["Ag", "2a", 0.4436, 0.1406, 0.9361], ["Ag", "2a", 0.6183, 0.2134, 0.7972], ["Ag", "2a", 0.8293, 0.344, 0.5662], ["Ag", "2a", 0.9599, 0.0347, 0.1987], ["Ta", "2a", 0.5727, 0.2479, 0.2615], ["S", "2a", 0.4624, 0.2341, 0.3892], ["S", "2a", 0.4212, 0.0115, 0.1198], ["S", "2a", 0.443, 0.4931, 0.6381], ["S", "2a", 0.8188, 0.273, 0.0325], ["S", "2a", 0.9391, 0.2471, 0.3629], ["S", "2a", 1.0669, 0.2691, 0.7964]], "relaxed_in": "r²SCAN", "starting_structure": "a measured one from the Crystallography Open Database"}, "ground_state": {"method": "r²SCAN", "program": "dft", "energy_above_hull_meV_per_atom": 8, "magnetic_order": "none"}, "notes_on_the_results": {"notes": ["Its energy isn't settled. Of the 62 atoms over 5.0 Å away, it moves 2 by more than the 0.5 Å that is allowed. The largest such move is Ag's 0.75 Å, so the supercell may be too small for it, or the crystal unstable. In a supercell of 84 atoms that repeats every 10.6 Å, the calculation gave 5.34 eV for the vacancy, against bcc Ta (space group Im-3m). The cell's net moment changed by 1.00 μB. A lone vacancy's energy in this crystal may be very different, so nothing here counts as a value. A learned potential (PET-OMat) gave DFT its first guess. Ten further starting structures for DFT had a new bond or two between the vacancy's anions, or one anion moved into the empty site. One of the second kind gave the lowest form.", "The remaining notes are on the crystal's structure and ground state.", "The crystal's relaxation moved far from the starting structure.", "Learned potentials relaxed some other structures of this formula and put them higher, and DFT didn't calculate them, so one may still be lower."]}, "run_times": {"this_property": ["The learned potential PET-OMat, relaxations of a supercell with a vacancy (83 atoms, 1 defect position): 3.3 min on 16 vCPUs (AMD EPYC).", "r²SCAN relaxation in a fixed cell, 25 runs (4 k-points): from 76 s (83 atoms, 8 steps) to 5.1 min (83 atoms, spin-polarised, 15 steps) on 16 vCPUs (AMD EPYC), summing to 59 min.", "r²SCAN single point, 32 runs: from 25 s (28 atoms, 36 k-points) to 2.2 min (83 atoms, 12 k-points, spin-polarised) on 16 vCPUs (AMD EPYC), summing to 35 min.", "r²SCAN single point (28 atoms, 12 k-points): 28 s on 4 vCPUs (AMD EPYC).", "Together these used 26 vCPU-hours.", "Its runs, timed or not, include those on the perfect crystal, but not any shared ones behind its element's energy."]}}